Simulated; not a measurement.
{"formula": "Na2Te2O5", "space_group": "C2/c", "property": "point defect", "of": {"defect": "interstitial Te"}, "method": {"name": "r²SCAN supercell at one k-point, searched from several starting structures in PBEsol, corrected for its size, and set against HSE06's band edges", "program": "VASP 6.6.1, with our DFT code for the band edges and the permittivity, and pydefect 0.10.1 for the correction"}, "notes": ["Charges from +4 to −2 were calculated, in a supercell of 72 atoms whose images lie 9.8 Å apart. There, at one mean-value k-point, away from Γ, VASP relaxed 23 defect structures with PBEsol, and then, with r²SCAN, the best at each charge that the defect held. A relaxation stops, often at its first step in the second functional, once it is predicted to gain under 4 meV more in the first or 8 meV in the second, and that gain is counted. One that runs out of steps may have up to 50 meV left. The size correction (after Kumagai and Oba) uses a static permittivity of 6 to 40 by axis.", "The remaining notes are on the crystal's structure and ground state.", "The gap in r²SCAN is typically 20 to 30% too narrow, by our tests."], "structure": {"cell": {"a": 23.513, "b": 4.894, "c": 9.741, "beta": 102.63}, "sites": [["Na", "8f", 0.0511, 0.0174, 0.4111], ["Na", "8f", 0.1709, 0.0068, 0.706], ["Te", "8f", 0.06, 0.4954, 0.1779], ["Te", "8f", 0.1896, 0.4114, 0.4537], ["O", "8f", 0.046, 0.47, 0.861], ["O", "8f", 0.0523, 0.1194, 0.1549], ["O", "8f", 0.1459, 0.4958, 0.248], ["O", "8f", 0.1475, 0.0989, 0.4621], ["O", "8f", 0.2469, 0.252, 0.3654]], "relaxed_in": "r²SCAN", "starting_structure": "a measured one from the Crystallography Open Database"}, "values": {"host_band_gap_eV": 4.09, "stable_charges": [4, 2, 0, -2], "further_charges_may_be_stable": true, "transition_levels": [{"charges": "+4/+2", "above_valence_band_eV": 1.06, "below_conduction_band_eV": 3.03}, {"charges": "+2/0", "above_valence_band_eV": 1.81, "below_conduction_band_eV": 2.28}, {"charges": "0/-2", "above_valence_band_eV": 2.85, "below_conduction_band_eV": 1.24}], "formation_energy_with_fermi_level_at_valence_band_top_eV": {"+4": -2.54, "+3": -0.94, "+2": -0.41, "+1": 1.6, "0": 3.21, "-1": 6.44, "-2": 8.91}, "formation_energy_with_fermi_level_in_mid_gap_eV": 3.21, "growth_for_these_energies": {"favours_the_defect": "most", "chemical_potentials_from_elements_at_0_K_eV": {"Te": 0.0}, "in_equilibrium_with": ["elemental Te"]}, "opposite_growth": {"chemical_potentials_from_elements_at_0_K_eV": {"Te": -0.97}, "in_equilibrium_with": ["solid Na₂TeO₃ from the Materials Project", "solid NaTeO₃ (structure by analogy)"], "adds_to_formation_energy_eV": 0.97}, "capture_of_a_carrier": {"charge_before": 2, "captures": "electron", "zero_phonon_line_eV": 2.07, "relaxation_energy_eV": 1.35, "mean_phonon_energy_meV": 29, "huang_rhys_factor": 46.5, "classical_barrier_to_nonradiative_capture_eV": 0.1, "emission_peak_if_radiative_eV": 0.73, "emission_width_at_300_K_eV": 0.65}}, "ground_state": {"method": "r²SCAN", "program": "our DFT code", "energy_above_hull_meV_per_atom": 0, "magnetic_order": "none"}, "notes_on_the_results": {"notes": ["Aligned by the mean electrostatic potential, HSE06's valence-band top lies 0.48 eV below r²SCAN's, and its conduction-band bottom 0.26 eV above r²SCAN's, whose gap is 3.35 eV with the supercell's settings. These values leave out spin–orbit coupling, which narrows the ground state's gap by 0.04 eV. Unless it is said below, a deep level stays put while those edges move, so its depth changes by that edge's shift.", "The level (+4/+2) takes more than one electron at once (negative U), and there the charge +3 lies 0.54 eV higher. The level (+2/0) takes more than one electron at once (negative U), and there the charge +1 lies 0.20 eV higher. The level (0/−2) takes more than one electron at once (negative U), and there the charge −1 lies 0.38 eV higher.", "At a charge of +4, it has 4 O at 1.88 to 2.21 Å, and one Na atom has moved 3.1 Å away from it. At a charge of +2, it has 3 O at 2.03 to 2.28 Å, and one Na atom has moved 1.6 Å away from it. At a charge of 0, it has 1 O at 2.00 Å, and one Na atom has moved 1.4 Å away from it. At a charge of −2, it has 1 O at 2.56 Å, 1 Te at 2.58 Å and 3 Na at 2.94 to 3.12 Å, and 2 O atoms have moved 1.1 to 1.3 Å away from it.", "At a charge of +2 the defect can capture an electron from the conduction-band bottom, which frees 2.07 eV. The atoms then move, by 6.5 amu^½ Å in mass-weighted distance, and give 1.35 eV to phonons, so the emission peaks at 0.73 eV. Of that relaxation, 0.35 eV is the correction for the cell's size, mostly for the ions' polarisation beyond it. The motion and its forces are only those within the cell. By the forces that set off that motion, the phonons' mean energy is 29 meV, and so the Huang–Rhys factor is 46. That makes the band 0.47 eV wide at half its height in the cold, and 0.65 eV at 300 K. The two states' parabolas cross 0.10 eV up, which is the classical barrier to capture without light. Any error in HSE06's gap passes into these energies. This capture is at the level (+2/+1), 2.01 eV above the valence-band top and 2.07 eV below the conduction-band bottom. That isn't among the levels above, since the state at a charge of +1 misses being stable by 0.20 eV where it comes nearest. In that state, with one unpaired electron and 58% of the atoms' spin on one Te, it has 3 O at 2.18 to 2.54 Å, and one Na atom has moved 1.6 Å away from it. Stiff modes rule the phonons' mean energy, so the Huang–Rhys factor is a lower bound. The electron is taken from its band's edge, though by this method it first traps itself in this crystal, by 0.99 eV, which would lower the zero-phonon line by as much. In our tests in GaN, this method's emission peaks were 0.15 to 0.9 eV too low.", "At a charge of +4, +2 and −2 at least one starting structure didn't settle, or rearranged the whole cell, and is left out. The search stops at a charge of +4, though the defect has more electrons to lose. So a level may be missing, and the formation energy too high where the Fermi level is low.", "O₂ is taken as no richer than at 1000 K and 1 bar, and all else is at 0 K. With the Fermi level less than 0.64 eV above the valence-band top its energy is below zero, so it would form until it had pushed the Fermi level back.", "The size correction reaches 3.4 eV, so the energy at a charge of +4 and +3 is less sure. Each charge's spin was chosen at a k-point that splits degenerate levels, and in PBEsol unless another came close there, so a higher one may be the true one. Only its likeliest places were calculated, so a lower one may have been missed. At a charge of +4 it has pushed one Na so far that it may have taken that atom's site, and left that atom as the interstitial. The two may then cost less apart. Only the nearest neighbours are listed, so longer bonds may be left out. HSE06 often makes so wide a gap too narrow, by a few tenths of an eV or, in the widest, by over 2 eV, so levels may lie further from one edge or both than is given, and one just inside the true gap may be missed. The edges' error also passes into the formation energies of charged states, and of those with a shallow or localised carrier."], "on_the_method": {"known_error": "This sort of defect wasn't checked systematically, but donors' levels deeper than 0.1 eV were 0.4 eV from measured ones on average, and anion vacancies' 0.6 eV; formation energies were 0.5 eV off for Schottky and Frenkel pairs, nearly all in halides, and a like calculation of neutral oxygen vacancies was 0.8 eV off."}}, "run_times": {"this_property": ["Our DFT code, r²SCAN single point (36 atoms, 25 k-points): 34 s on 4 vCPUs (Intel Xeon Platinum 8259CL).", "Our DFT code, HSE06 single point with band energies (36 atoms, 10 k-points, bands at 4 k-points): 4.7 min on 16 vCPUs (Intel Xeon).", "Our DFT code, r²SCAN single point with band energies (36 atoms, 36 k-points, bands at 4 k-points): 36 s on 4 vCPUs (Intel Xeon 6975P-C).", "Our DFT code, r²SCAN DFPT Γ-point phonons, permittivity and Born charges with their ground state (36 atoms, 25 k-points, further k-points of its own for the field's response): 8 s on one H100 GPU.", "pydefect, finite-size charge corrections, 26 runs: 2 to 4 s each on 4 vCPUs, summing to 70 s.", "Its runs, timed or not, include those on the perfect crystal, and any on an element, but not those behind its hull of competing phases."]}}